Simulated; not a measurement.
{"formula": "SiC", "crystal": "3C-SiC", "space_group": "F-43m", "property": "how much a point defect lowers the lattice thermal conductivity", "of": {"defect": "Mg on C's site", "site": "4c (0.25, 0.25, 0.25)", "charge": 4, "unpaired_electrons": 0, "guest's_distance_from_that_site_in_r²SCAN_Å": 1.34, "masses_amu": {"Mg": 24.3, "C": 12.0}, "1e20_per_cm3_as_percent_of_the_atoms": 0.1}, "series": ["Defects on C's site in 3C-SiC, at a charge of +4, as scatterers of heat", "Mg on C's site in 3C-SiC, at each charge, as a scatterer of heat", "Mg on C's site in different crystals, at a charge of +4, as a scatterer of heat"], "method": {"programs": "VASP 6.6.1 for the forces, phono3py 4.13 for three-phonon scattering and the Boltzmann equation, FourPhonon 1.3 for four-phonon scattering, and our own scripts for the sum over the three lowest branches, isotope scattering (by Tamura's formula), relaxations, force constants and T-matrix", "steps": ["The defect's spin and starting structure were taken from a separate search of ours in VASP, among several structures. By that search's energies in r²SCAN, set against HSE06's band edges, this is its stable charge for Fermi levels from 0 to 0.75 eV above the valence-band top, in a gap of 2.23 eV.", "It was relaxed in r²SCAN in supercells of 64 and 216 sites, and from r²SCAN's structure in HSE06 and in PBEsol in 64, each at that method's own lattice constants, in a uniform background charge. Since one k-point can distort a defect in the small supercell, r²SCAN relaxed it there with 4 symmetric ones, and the force that one alone then leaves was taken out of the other two methods' relaxations. Its distances and stretching constants are given for the large supercell in r²SCAN, and for the small one in the other two.", "In each of those, force constants were calculated for the guest and its first neighbours, and for any far-moved or spin-bearing atoms and their neighbours, by moves of ±0.02 Å, with symmetry used for equivalent atoms. In r²SCAN's small supercell that was done for the nearest 20 atoms, out to about the second neighbours, and every method takes the outer ones' part from there. HSE06 and PBEsol take the change from the small supercell to the large one from r²SCAN. Further out, to about 8 Å, the change in the force constants comes from the defect's strain and the pure crystal's third-order constants.", "Each phonon's rate of scattering is the T-matrix's, which holds to all orders for one defect in an endless crystal (after Mingo and others, 2010). It's averaged over the defect's orientations, multiplied by the concentration, and added to the phonon's other rates. A rate that is given for a frequency is a weighted mean over the phonons within about 12% of it, each scaled to it as the fourth power (or within about 20% and as the square, for the pure crystal's). So near a sharp resonance it can be far from the rate at that very frequency. Mass and bonds interfere, so their separate parts don't add up to the whole. A resonance here is a frequency at which one scattering channel's phase shift rises through an odd multiple of π/2, where that channel scatters as strongly as it can. It may be sharp or very broad, and is counted only if the shift goes on by at least 0.1π before it falls back. The shifts are found with the crystal's spectrum smoothed over about 0.2% of its highest frequency, so a resonance that needs a sharper feature of that spectrum, such as a flat band's edge, isn't counted. In 200 tests on coarser grids of frequencies and wavevectors, 96% gave the same result within 3%. In the others the lowest resonance moved by up to 60%, or was found on only one grid.", "The pure crystal was relaxed in each method, at 0 K and with no thermal expansion. HSE06's was relaxed in r²SCAN with the hybrid's change in the forces and stress added, as found in a supercell of 64 atoms.", "Its harmonic force constants come from moving each atom by ±0.02 Å, in r²SCAN in a supercell of 216 atoms. HSE06's and PBEsol's are those, plus the method's own difference from r²SCAN in 64 atoms. Each supercell has one k-point, away from Γ, and a cutoff of 420 eV. The dipoles' long-range part has VASP's Born charges in PBEsol, and the electronic permittivity in r²SCAN from our DFT code. It's multiplied by 1.02 in HSE06 and 0.92 in PBEsol, as fitted to their distant force constants.", "Its third- and fourth-order constants were fitted to the forces in small, randomly shaken supercells, in r²SCAN and in PBEsol. HSE06 has no fit of its own. It takes r²SCAN's, with the third order multiplied by 1.02, the ratio of the two methods' cubic forces in one shaken supercell.", "The conductivity is the lattice's alone, with three-phonon, four-phonon and natural isotope scattering, and is a mean over directions unless one is named. Relaxation times were summed over a mesh of 29,791 wavevectors, except in the three lowest branches, which our own script summed over 6,000 distinct ones that crowd towards Γ. There the three- and four-phonon rates are interpolated, with the three-phonon ones near Γ calculated on meshes two and four times as fine. For longer waves than were calculated, both are taken to fall as the square of the frequency. What the full solution of the Boltzmann equation adds to the relaxation times' result was taken from a mesh of 9,261 wavevectors, and the tunnelling between branches was added."], "known_error": "This method missed our pass mark against measurements at 300 K. For 11 impurities that give few free carriers, r²SCAN's added thermal resistivity is typically off by a factor of 1.6, either way, where the mark was 1.5. The worst three are off by 2.5 to 3, and the conductivity itself typically by 22%. Of 21 pairs of their samples that differ clearly, 15 are in the right order. A twelfth impurity gave no result. It's much worse for dopants that give free carriers. For five in Si, 3C-SiC and GaN, the measured added resistivity is typically four times r²SCAN's, and can be far more, probably because the carriers' own scattering is left out. So these values aren't those of a crystal with that many free carriers. The change in the force constants is cut off beyond the nearest atoms, in every method alike. Against r²SCAN's own forces for a frozen sound wave, on ten dopants, that put the bonds' part of the scattering off by about 10% in the middle of the acoustic band, and by a typical factor of 1.5 (2.7 at worst) at the lowest frequencies tested, either way. Against published calculations of 12 defects, r²SCAN's added resistivity is within 40% for nine. For three shallow dopants it's about two to four times smaller than theirs, which we haven't explained."}, "results": {"r²SCAN": {"mean_conductivity_at_300_K_without_free_carriers_W_per_m_K": {"pure": 477, "1e17 per cm³": 473, "1e18 per cm³": 446, "1e19 per cm³": 336, "1e20 per cm³": 159, "1e21 per cm³": 48.7}, "defects_per_cm3_that_lower_it_by": {"a tenth": 1.7e+18, "half": 3.5e+19}, "with_1e20_defects_per_cm3": {"fall_at_300_K_percent": 67, "added_thermal_resistivity_at_300_K_m_K_per_kW": 4.2, "conductivity_at_300_K_with_part_of_the_scattering_W_per_m_K": {"the change of mass alone": 426, "the change of the bonds alone": 163}, "other_conductivities_W_per_m_K": {"at 200 K": {"pure": 921, "with_defects": 219}, "at 400 K": {"pure": 317, "with_defects": 129}, "at 600 K": {"pure": 190, "with_defects": 95.7}, "with boundaries that limit free paths to 20 nm, at 300 K": {"pure": 37.9, "with_defects": 26.1}, "with boundaries that limit free paths to 100 nm, at 300 K": {"pure": 115, "with_defects": 50.7}, "with boundaries that limit free paths to 1000 nm, at 300 K": {"pure": 282, "with_defects": 78.7}}, "below_which_half_of_the_heat_is_carried_by_relaxation_times_at_300_K": {"frequency_THz": {"pure": 5.7}, "free_path_nm": {"pure": 470}}, "mean_scattering_rates_of_phonons_at_300_K_per_ns": {"2 THz": {"by_the_defects": 0.94, "by_their_mass_alone": 0.013, "by_their_bonds_alone": 0.86, "in_the_pure_crystal": 1.9}, "3 THz": {"by_the_defects": 9.7, "by_their_mass_alone": 0.07, "by_their_bonds_alone": 7.8, "in_the_pure_crystal": 9.2}, "4 THz": {"by_the_defects": 230, "by_their_mass_alone": 0.25, "by_their_bonds_alone": 120, "in_the_pure_crystal": 8.1}, "6 THz": {"by_the_defects": 86, "by_their_mass_alone": 1.7, "by_their_bonds_alone": 140, "in_the_pure_crystal": 25}, "8 THz": {"by_the_defects": 170, "by_their_mass_alone": 8.9, "by_their_bonds_alone": 160, "in_the_pure_crystal": 28}, "12 THz": {"by_the_defects": 180, "by_their_mass_alone": 7.6, "by_their_bonds_alone": 160, "in_the_pure_crystal": 100}}}, "lowest_resonance": {"frequency_THz": 4.4}, "the_guest's_neighbours": [{"to": "3 C", "distance_Å": 2.12, "stretching_constant_eV_per_Å2": 5.4}, {"to": "3 Si", "distance_Å": 2.38, "stretching_constant_eV_per_Å2": 8.4}, {"to": "1 Si", "distance_Å": 3.31, "stretching_constant_eV_per_Å2": 0.0}], "C's_neighbours_in_the_pure_crystal": [{"to": "4 Si", "distance_Å": 1.89, "stretching_constant_eV_per_Å2": 10.0}], "principal_stiffnesses_against_moving_that_atom_alone_eV_per_Å2": {"Mg": [8.9, 17.9, 17.9], "C in the pure crystal": [25.4, 25.4, 25.4]}}, "HSE06": {"mean_conductivity_at_300_K_without_free_carriers_W_per_m_K": {"pure": 517, "1e17 per cm³": 512, "1e18 per cm³": 479, "1e19 per cm³": 355, "1e20 per cm³": 161, "1e21 per cm³": 47.4}, "defects_per_cm3_that_lower_it_by": {"a tenth": 1.5e+18, "half": 3.1e+19}, "with_1e20_defects_per_cm3": {"fall_at_300_K_percent": 69, "added_thermal_resistivity_at_300_K_m_K_per_kW": 4.3, "conductivity_at_300_K_with_part_of_the_scattering_W_per_m_K": {"the change of mass alone": 458, "the change of the bonds alone": 164}, "other_conductivities_W_per_m_K": {"at 200 K": {"pure": 986, "with_defects": 216}, "at 400 K": {"pure": 344, "with_defects": 132}, "at 600 K": {"pure": 207, "with_defects": 99.0}, "with boundaries that limit free paths to 20 nm, at 300 K": {"pure": 39.1, "with_defects": 26.9}, "with boundaries that limit free paths to 100 nm, at 300 K": {"pure": 121, "with_defects": 52.6}, "with boundaries that limit free paths to 1000 nm, at 300 K": {"pure": 305, "with_defects": 80.9}}, "below_which_half_of_the_heat_is_carried_by_relaxation_times_at_300_K": {"frequency_THz": {"pure": 5.8}, "free_path_nm": {"pure": 510}}, "mean_scattering_rates_of_phonons_at_300_K_per_ns": {"2 THz": {"by_the_defects": 1.1, "by_their_mass_alone": 0.013, "by_their_bonds_alone": 0.99, "in_the_pure_crystal": 1.9}, "3 THz": {"by_the_defects": 13, "by_their_mass_alone": 0.07, "by_their_bonds_alone": 10, "in_the_pure_crystal": 8.5}, "4 THz": {"by_the_defects": 400, "by_their_mass_alone": 0.25, "by_their_bonds_alone": 230, "in_the_pure_crystal": 7.4}, "6 THz": {"by_the_defects": 81, "by_their_mass_alone": 1.7, "by_their_bonds_alone": 130, "in_the_pure_crystal": 22}, "8 THz": {"by_the_defects": 170, "by_their_mass_alone": 9.1, "by_their_bonds_alone": 160, "in_the_pure_crystal": 28}, "12 THz": {"by_the_defects": 180, "by_their_mass_alone": 7.7, "by_their_bonds_alone": 150, "in_the_pure_crystal": 91}}}, "lowest_resonance": {"frequency_THz": 4.2}, "the_guest's_neighbours": [{"to": "3 C", "distance_Å": 2.13, "stretching_constant_eV_per_Å2": 5.2}, {"to": "3 Si", "distance_Å": 2.37, "stretching_constant_eV_per_Å2": 9.0}, {"to": "1 Si", "distance_Å": 3.25, "stretching_constant_eV_per_Å2": 0.2}], "C's_neighbours_in_the_pure_crystal": [{"to": "4 Si", "distance_Å": 1.88, "stretching_constant_eV_per_Å2": 10.5}], "principal_stiffnesses_against_moving_that_atom_alone_eV_per_Å2": {"Mg": [8.5, 17.4, 17.4], "C in the pure crystal": [26.1, 26.1, 26.1]}}, "PBEsol": {"mean_conductivity_at_300_K_without_free_carriers_W_per_m_K": {"pure": 463, "1e17 per cm³": 458, "1e18 per cm³": 429, "1e19 per cm³": 319, "1e20 per cm³": 146, "1e21 per cm³": 44.0}, "defects_per_cm3_that_lower_it_by": {"a tenth": 1.5e+18, "half": 3.1e+19}, "with_1e20_defects_per_cm3": {"fall_at_300_K_percent": 68, "added_thermal_resistivity_at_300_K_m_K_per_kW": 4.7, "conductivity_at_300_K_with_part_of_the_scattering_W_per_m_K": {"the change of mass alone": 412, "the change of the bonds alone": 149}, "other_conductivities_W_per_m_K": {"at 200 K": {"pure": 892, "with_defects": 199}, "at 400 K": {"pure": 306, "with_defects": 118}, "at 600 K": {"pure": 182, "with_defects": 88.1}, "with boundaries that limit free paths to 20 nm, at 300 K": {"pure": 37.5, "with_defects": 25.9}, "with boundaries that limit free paths to 100 nm, at 300 K": {"pure": 113, "with_defects": 50.2}, "with boundaries that limit free paths to 1000 nm, at 300 K": {"pure": 279, "with_defects": 76.3}}, "below_which_half_of_the_heat_is_carried_by_relaxation_times_at_300_K": {"frequency_THz": {"pure": 5.5}, "free_path_nm": {"pure": 510}}, "mean_scattering_rates_of_phonons_at_300_K_per_ns": {"2 THz": {"by_the_defects": 1.3, "by_their_mass_alone": 0.015, "by_their_bonds_alone": 1.1, "in_the_pure_crystal": 2.6}, "3 THz": {"by_the_defects": 19, "by_their_mass_alone": 0.082, "by_their_bonds_alone": 13, "in_the_pure_crystal": 8.7}, "4 THz": {"by_the_defects": 480, "by_their_mass_alone": 0.29, "by_their_bonds_alone": 360, "in_the_pure_crystal": 7.2}, "6 THz": {"by_the_defects": 110, "by_their_mass_alone": 2.2, "by_their_bonds_alone": 110, "in_the_pure_crystal": 25}, "8 THz": {"by_the_defects": 160, "by_their_mass_alone": 11, "by_their_bonds_alone": 150, "in_the_pure_crystal": 32}, "12 THz": {"by_the_defects": 180, "by_their_mass_alone": 6.4, "by_their_bonds_alone": 150, "in_the_pure_crystal": 100}}}, "lowest_resonance": {"frequency_THz": 4.0}, "the_guest's_neighbours": [{"to": "3 C", "distance_Å": 2.15, "stretching_constant_eV_per_Å2": 4.5}, {"to": "3 Si", "distance_Å": 2.37, "stretching_constant_eV_per_Å2": 8.6}, {"to": "1 Si", "distance_Å": 3.22, "stretching_constant_eV_per_Å2": 0.2}], "C's_neighbours_in_the_pure_crystal": [{"to": "4 Si", "distance_Å": 1.89, "stretching_constant_eV_per_Å2": 10.1}], "principal_stiffnesses_against_moving_that_atom_alone_eV_per_Å2": {"Mg": [7.3, 15.9, 15.9], "C in the pure crystal": [24.3, 24.3, 24.3]}}}, "agreement": "At 300 K, 1e20 of these defects per cm³ lower the mean conductivity by 67% in r²SCAN, 69% in HSE06 and 68% in PBEsol. So the methods agree closely on the added resistivity, whose largest value is 1.12 times the smallest. Beside that of the C that it replaces, the guest's mean stiffness is 41% lower in r²SCAN, 45% lower in HSE06 and 46% lower in PBEsol. In every method the change of the bonds alone scatters more than that of mass. The lowest resonance is at 4.4 THz in r²SCAN, 4.2 THz in HSE06 and 4.0 THz in PBEsol.", "structure": {"host": {"cell_in_Å": {"r²SCAN": {"a": 4.354}, "HSE06": {"a": 4.344}, "PBEsol": {"a": 4.358}}, "sites_in_r²SCAN": [["Si", "4a", 0.0, 0.0, 0.0], ["C", "4c", 0.25, 0.25, 0.25]], "starting_structure": "a measured one from the Crystallography Open Database"}, "the_guest's_place_in_r²SCAN_as_fractions_of_the_cell": [0.428, 0.428, 0.428], "nearby_atoms_in_r²SCAN_in_Å_from_the_guest_with_x_along_a_and_y_in_the_plane_of_a_and_b": [["Mg", 0.0, 0.0, 0.0], ["C", 1.39, 1.39, -0.8], ["C", 1.39, -0.8, 1.39], ["C", -0.8, 1.39, 1.39], ["Si", 0.54, 0.54, -2.25], ["Si", 0.54, -2.25, 0.53], ["Si", -2.25, 0.54, 0.53], ["Si", 2.59, 0.3, 0.3], ["Si", 0.3, 0.3, 2.59], ["Si", 0.3, 2.59, 0.3], ["Si", -1.91, -1.91, -1.91]]}, "notes": {"on all the methods": ["These values are for this defect alone, spread at random, with no clusters or precipitates. The higher concentrations may be far more than the crystal can dissolve.", "A charged defect comes with free carriers or with other defects that balance its charge, and their own scattering is left out, as is any heat that carriers conduct. For a shallow dopant, the free carriers can scatter more than the dopant does.", "The charge's pull on the ions is included only within the supercell. In 16 tests in r²SCAN, carrying it on to 11 Å by Coulomb's law typically raised the added resistivity by about 10% (from −4 to +21%), so it's probably a little low here, unless other charges screen that pull. The rates at the lowest frequencies typically rose by half, and at most nearly threefold, while some others fell. In 56 more tests it moved the lowest resonance by over 10% in about a tenth, and at most by a factor of two.", "In r²SCAN the guest has moved 1.3 Å off the site of the C that it replaces, so it isn't a plain substitution, and is more like an interstitial beside a vacancy.", "Spin–orbit coupling is left out.", "In r²SCAN, the added resistivity at 1e20 per cm³ changes by 6.7% without the finest mesh of wavevectors, by relaxation times, and by 1.5% if the second neighbours' own force constants come from the strain alone.", "In the small supercell, one k-point leaves a force of up to 0.23 eV/Å in r²SCAN on the structure that was relaxed with several. So the defect feels its periodic images strongly there, and the other methods' differences from r²SCAN are less sure.", "The pure crystal's own force constants and scattering rates were calculated once beforehand, in 93 core-hours, which the runs below leave out.", "VASP prints its BRMIX warning once in a charged cell's first, rough run, since that starts from neutral atoms' density. That one is harmless."], "on r²SCAN": ["Left free, it lost some of the symmetry of r²SCAN's structure in the small supercell, but gained under 1 meV by that. The single k-point lacks that symmetry too and is the likely cause, so it was relaxed again with the symmetry held, and that is the structure used."]}, "run_times": ["r²SCAN relaxation in VASP, 3 runs (64 to 216 atoms): 416 to 983 s each on 32 vCPUs (AMD EPYC).", "r²SCAN relaxation in VASP (64 atoms): 82 s on 16 vCPUs (AMD EPYC).", "r²SCAN force constants in VASP (64 atoms): 805 s on 16 vCPUs (AMD EPYC).", "the change in the force constants, and the supercell's stability, 4 runs: 1 to 2 s each on 4 vCPUs (AMD EPYC).", "r²SCAN force constants in VASP, 5 runs (216 atoms): 845 to 1,475 s each on 32 vCPUs (AMD EPYC, Intel Xeon).", "the T-matrix, and the Boltzmann equation in phono3py, 3 runs: 337 to 570 s each on 16 vCPUs (AMD EPYC).", "the scattering's phase shifts, for any resonances, 3 runs: 102 to 122 s each on 16 vCPUs (AMD EPYC).", "HSE06 relaxation in VASP (64 atoms): 189 s on 16 vCPUs (AMD EPYC).", "HSE06 force constants in VASP (64 atoms): 2,133 s on 16 vCPUs (AMD EPYC).", "PBEsol relaxation in VASP (64 atoms): 87 s on 16 vCPUs (Intel Xeon).", "PBEsol force constants in VASP (64 atoms): 221 s on 16 vCPUs (Intel Xeon)."]}